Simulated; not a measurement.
{"step": "Ti(CH3CH(CH3)O)(NH3)* → Ti(CH3CH(CH3)O)(NH2)* + H*", "face": "TiN(100)", "about": "Part of a network of reactions for the thermal atomic layer deposition of TiN on itself. The slab was cut from the crystal at rev-vdW-DF2's lattice (a = 4.230 Å), and is 6.4 Å thick, with its lowest 50% of atoms held and N and Ti outermost. In rev-vdW-DF2 it had the lowest surface energy of 6 endings with the film's own formula, of 6 low-index faces that aren't polar, each in its smallest cell. In rev-vdW-DF2's tests of this slab with Cl, CO and an adatom, a finer k-mesh than the energies' moved an energy of adsorption by up to 0.03 eV (1.4%), a wider cell (where the site was the same) by 0.010 eV (0.5%), and more held layers by 0.12 eV (6.2%), where the percentages are of those energies' mean size. Its low work function can bring the program's warning of density in the vacuum, but 7.5 Å more vacuum moved the energies of NH₃, NH₂ and Br by under 0.001 eV (0.1% of their binding). Vibrations are taken on a rigid slab, so by the reduced mass the stretch of a bond to one of its N, other than H's, can be a quarter or more too low.", "method": "Plane-wave PAW DFT in our DFT code. rev-vdW-DF2 made the structures and vibrations, from starts that learned potentials proposed, and r²SCAN+rVV10, optB88-vdW and RPBE are single points on those structures. optB88-vdW is close kin to rev-vdW-DF2, so their agreement shows little, and RPBE has no dispersion, so it binds large fragments too weakly. A star marks what is adsorbed. Each fragment is alone in its cell on a clean face, where a film that grows is crowded and rough. Energies are electronic, with no zero-point energy unless they say so. The slab is Ti48N48, with its lowest 48 atoms held, in a cell of 1.07 nm² by 25 Å, with a dipole correction. Its k-mesh is 2×2 shifted for structures and 3×3 for energies, which are extrapolated from a Gaussian smearing of 0.2 eV. Each energy had a search for lower electronic states. rev-vdW-DF2's also tested for a magnet, and the other methods have spin only where it found one. Wavenumbers are with the slab held still, so by the reduced mass the stretch of a bond to one of its atoms is too low, by up to about half where that atom is much the lighter. Reactants and products are each at their lowest found, and apart, from runs that aren't among those timed here. Atoms count as bonded within 1.22 times the sum of their covalent radii plus 0.1 Å, and hollows of different stacking aren't told apart.", "search": "The learned potential PET-MAD began 18 scans and 40 guesses with the bonds half made, and refined the lowest, which it also tried at 24 other places. Another learned potential climbed from 32 copies of the lowest tops. DFT tried 3 of the lowest paths, and a lower one may exist. Moves between sites and conformers are taken to be faster than the step. One calculator jumped between all these structures, which is the likely cause of any warning on its trajectory's energy.", "known_errors": ["Against 15 barriers of small molecules on Ru, Rh, Ir and NiAl, derived from measurements (three are those of functionals that match molecular beams, one of them RPBE), the mean absolute error was 0.41 eV (46% of the mean size) in rev-vdW-DF2, 0.50 (55%) in r²SCAN+rVV10, 0.35 (39%) in optB88-vdW and 0.16 (18%) in RPBE. On average rev-vdW-DF2 put the 7 from the gas 0.56 eV (77%) too low, the 5 splittings on the surface 0.29 eV (31%) too low and the 3 recombinations 0.28 eV (22%) too high. In rev-vdW-DF2, 29 differences between them of over 0.2 eV (0.87 on average) were 58% off, and 86% had the right sign. So rev-vdW-DF2 missed our pass mark (0.2 eV and 25%, with differences under 50% off and 85% right in sign). RPBE met it. Trends between faces are barely tested. No measured case had a halogen, a precursor or a large ligand, or was on Mo or a silicide.", "In all 26 whole reactions that were checked against tabulated enthalpies (of metal halides, carbonyls and RuO₄), all four methods put the way from the gaseous precursor to the film too far uphill, by a mean 1.6 to 1.9 eV a molecule (47% to 57% of the mean size). Their spread doesn't show this error, and how it's shared among the steps is unknown.", "A random 162 steps were searched again on PET-MAD alone, about three times as hard and from another seed. In rev-vdW-DF2 its top was over 0.1 eV lower (about 14% of a typical barrier) in 24, and that much higher in 11. Only 10 of the lower ones were converged saddles that lead to the products, and those were at most 0.5 eV lower.", "As a test of the program alone, VASP made r²SCAN+rVV10 single points on the same structures for 1099 steps of smaller fragments without spin. Its barriers differed from our DFT code's by a mean 0.004 eV (0.6% of their mean size), and by at most 0.03."], "outcome": "The top is a saddle that was converged on DFT's forces, with a negative curvature along its mode. DFT relaxations from its two sides gave the structures before and after it. Those could stop at 0.05 eV/Å, so either may be a shelf and no true minimum.", "top_above_the_reactants_eV": {"rev-vdW-DF2": 0.37, "r²SCAN+rVV10": 0.36, "optB88-vdW": 0.38, "RPBE": 0.39, "range": "0.03 eV, 8% of their mean size (0.02 eV without RPBE)"}, "reaction_energy_eV": {"rev-vdW-DF2": -0.84, "r²SCAN+rVV10": -1.14, "optB88-vdW": -0.96, "RPBE": -0.79, "range": "0.35 eV, 38% of their mean size (0.30 eV without RPBE)", "signs": "agree"}, "rates": {"about": "By transition-state theory, at kT/h over the highest in free energy of the top and the two sides, with no tunnelling, diffusion or count of equivalent paths. Where two fragments meet, a constant is per site, and is to be multiplied by both coverages. The adsorbate's atoms vibrate harmonically on a rigid slab, with imaginary modes and those under 50 cm⁻¹ raised to that, which understates the entropy of what is loosely bound.", "°C": [200, 300, 400], "forward": {"rev-vdW-DF2_zero_point_change_to_the_top_eV": -0.15, "rev-vdW-DF2_prefactor_over_the_top_at_300_°C_per_s": "2.1e+12", "log10_rate_constant_per_s": {"rev-vdW-DF2": [10.0, 10.4, 10.7], "r²SCAN+rVV10": [10.0, 10.5, 10.8], "optB88-vdW": [9.9, 10.3, 10.7], "RPBE": [9.8, 10.3, 10.6], "range": [0.2, 0.2, 0.2], "range_without_RPBE": [0.1, 0.2, 0.1]}}, "backward": {"rev-vdW-DF2_zero_point_change_to_the_top_eV": 0.0, "rev-vdW-DF2_prefactor_over_the_top_at_300_°C_per_s": "2.1e+13", "log10_rate_constant_per_s": {"rev-vdW-DF2": [0.5, 2.7, 4.3], "r²SCAN+rVV10": [-2.7, 0.1, 2.1], "optB88-vdW": [-0.9, 1.6, 3.3], "RPBE": [0.8, 3.0, 4.6], "range": [3.5, 2.9, 2.5], "range_without_RPBE": [3.2, 2.6, 2.2]}}}, "in_rev-vdW-DF2": {"apart": {"Ti(CH3CH(CH3)O)(NH3)*": "Ti to 1 N and 4 Ti; O to 1 Ti", "Ti(CH3CH(CH3)O)(NH2)*": "Ti to 1 N and 4 Ti; O to 1 Ti; N to 1 Ti", "H*": "H to 1 Ti"}, "along_the_path": {"before": {"eV_against_the_top_on_the_structures_mesh": -0.36, "parting_N13–H14_Å": 1.03, "bonded": "Ti to 1 N and 4 Ti; O to 1 Ti"}, "top": {"eV_against_the_top_on_the_structures_mesh": 0.0, "parting_N13–H14_Å": 1.31, "bonded": "Ti to 1 N and 4 Ti; O to 1 Ti"}, "after": {"eV_against_the_top_on_the_structures_mesh": -2.04, "parting_N13–H14_Å": 2.7, "bonded": "Ti to 1 N and 4 Ti; O to 1 Ti; N to 1 Ti; H to 1 Ti"}}, "at_the_top": {"bonds_to_the_slab_Å": {"Ti1–N(s)": [1.92], "Ti1–Ti(s)": [2.86, 2.88, 3.12, 3.12], "O12–Ti(s)": [2.18]}, "own_bonds_Å": {"C2–C6": 1.52, "C6–C8": 1.52, "Ti1–O12": 1.9, "C6–O12": 1.43, "Ti1–N13": 2.04, "Ti1–H14": 1.88, "N13–H14": 1.31}, "bader_charge_e": 0.21, "bader_charges_e": {"Ti1": 1.31, "C2": 0.02, "C6": 0.53, "C8": 0.0, "O12": -1.18, "N13": -1.15}, "work_function_eV": {"clean": 3.17, "with_it": 2.49}, "d_band_centre_of_the_bonded_atoms_when_clean_eV": 0.79, "largest_move_of_a_slab_atom_Å": 0.12, "wavenumbers_cm-1": "1148i 44 56 66 76 101 136 140 166 197 234 279 294 337 356 394 472 493 521 569 757 829 893 911 951 1102 1110 1118 1146 1290 1300 1334 1351 1421 1430 1438 1446 1455 1543 2829 2912 2930 2978 3000 3003 3008 3337 3425", "structure_Å": "Ti1 0.00 0.00 1.94; C2 -1.40 3.59 3.47; H3 -1.93 4.01 2.60; H4 -2.08 2.90 3.99; H5 -1.15 4.42 4.16; C6 -0.14 2.87 3.03; H7 0.51 3.59 2.48; C8 0.66 2.30 4.19; H9 0.97 3.09 4.89; H10 1.57 1.80 3.82; H11 0.05 1.57 4.75; O12 -0.49 1.83 2.12; N13 1.10 -1.35 2.98; H14 1.78 -0.52 2.24; H15 1.54 -2.23 2.69; H16 1.34 -1.18 3.97; Ti(s) 0.28 -2.31 -0.15; Ti(s) -0.57 2.00 -0.05; Ti(s) 2.02 0.29 -0.07; Ti(s) -2.28 -0.60 -0.10; N(s) -0.13 -0.16 0.03"}}, "run_times": ["a search for a fragment's poses with the learned potential PET-MAD (112 atoms): 656 s on 16 vCPUs (AMD EPYC).", "a search for a step's saddles with the learned potential PET-MAD (112 atoms): 2,133 s on 16 vCPUs (AMD EPYC).", "rev-vdW-DF2 search for a saddle and its ends in our DFT code, with the learned potential PET-MAD choosing the steps (112 atoms): 1,789 s on 16 vCPUs (Intel Xeon).", "rev-vdW-DF2 relaxation of a slab in our DFT code (96 atoms): 72 s on 16 vCPUs (Intel Xeon).", "rev-vdW-DF2 single point on a slab in our DFT code, with a search for lower electronic states, 3 runs (96 to 112 atoms): 53 to 477 s each on 16 vCPUs (AMD EPYC, Intel Xeon).", "r²SCAN+rVV10 single point on a slab in our DFT code, with a search for lower electronic states, 2 runs (96 to 112 atoms): 141 to 213 s each on 16 vCPUs (AMD EPYC).", "optB88-vdW single point on a slab in our DFT code, with a search for lower electronic states, 2 runs (96 to 112 atoms): 53 to 57 s each on 16 vCPUs (AMD EPYC).", "RPBE single point on a slab in our DFT code, with a search for lower electronic states, 2 runs (96 to 112 atoms): 41 to 125 s each on 16 vCPUs (AMD EPYC, Intel Xeon).", "searches for saddles and their ends with a learned potential, and not DFT (112 atoms): 23 s on one shared H100.", "rev-vdW-DF2 force constants of an adsorbate by finite differences in our DFT code, 3 runs (112 atoms): 601 to 1,030 s each on 16 vCPUs (AMD EPYC, Intel Xeon)."]}